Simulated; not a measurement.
{"formula": "Mn2SnO4", "space_group": "Pbam", "property": "electric field gradients and quadrupole couplings", "method": {"name": "r²SCAN+U (U = 1.7 eV on Mn)", "program": "dft", "known_error": "In our tests on 74 crystals, none a known magnet or with a U, 83 quadrupole couplings lay typically 10% from the measured ones, but small ones can be far off, and in four salts with nearly degenerate d orbitals Fe's Mössbauer splittings were mostly 1.6 to 3 times too large."}, "notes": ["The gradients are for atoms at rest. Vzz is the tensor's principal value of largest size. A coupling is the size of eQVzz/h, for the isotope's tabulated quadrupole moment Q (Stone, IAEA, INDC(NDS)-0833, 2021). A site's number counts its element's sites in the structure's order.", "Spin–orbit coupling is left out, which can move the gradients at and beside Sn. In our tests it moved some heavy elements' by next to nothing, and Bi's in Bi₂Se₃ by over half.", "The gradients are those of the magnetic state, whose order, uneven filling of the orbitals or slight distortion can give a site a gradient or an asymmetry that the structure's symmetry forbids. Where it makes a site's atoms differ, the largest is given. An NQR line leaves out the hyperfine field of that order, which would split it.", "The remaining notes are on the crystal's structure and ground state.", "In our tests on oxides of divalent Mn or Ni, the gap in r²SCAN with a U was mostly too narrow, by up to 1.8 eV.", "r²SCAN+U can choose the wrong magnetic order, or give one to a crystal that really has none."], "caution": "The crystal's structure or ground state is in some doubt; see the notes after the results.", "structure": {"cell": {"a": 5.352, "b": 9.669, "c": 3.121}, "sites": [["Mn", "4g", 0.0553, 0.3209, 0], ["Sn", "2b", 0, 0, 0.5], ["O", "4g", 0.2452, 0.0431, 0], ["O", "4h", 0.1485, 0.8039, 0.5]], "relaxed_in": "r²SCAN+U (U = 1.7 eV on Mn)", "starting_structure": "a calculated one from the Alexandria database"}, "values": {"sites": {"Mn": {"Vzz_1e21_V_per_m2": -3.33, "asymmetry": 0.56, "Vzz_axis": "along a", "isotope": "55Mn", "quadrupole_coupling_size_MHz": 26.6, "highest_NQR_line_MHz": 7.56}, "Sn": {"Vzz_1e21_V_per_m2": 7.42, "asymmetry": 0.69}, "O1": {"Vzz_1e21_V_per_m2": -4.95, "asymmetry": 0.45, "isotope": "17O", "quadrupole_coupling_size_MHz": 3.06, "highest_NQR_line_MHz": 0.885}, "O2": {"Vzz_1e21_V_per_m2": 2.93, "asymmetry": 0.23, "isotope": "17O", "quadrupole_coupling_size_MHz": 1.81, "highest_NQR_line_MHz": 0.538}}}, "ground_state": {"method": "r²SCAN+U", "program": "dft", "energy_above_hull_meV_per_atom": 8, "magnetic_order": "antiferromagnetic"}, "notes_on_the_results": {"notes": ["By Löwdin's projections, Mn's d orbitals hold 5.23 electrons, and dxy + dx²−y² − (dxz + dyz)/2 − dz² is −0.03, with z along the axis of Vzz. These counts move charge from anions to cations, so they compare only between sites with like neighbours, and to about 0.03 electron. A positive imbalance makes Vzz more positive, but uneven p orbitals, which aren't counted, often outweigh it.", "The remaining notes are on the crystal's structure and ground state.", "The crystal lies 8 meV per atom above another structure of this formula, one from the Materials Project in space group Imma.", "In rougher runs, whose k-points may differ, another magnetic order lies only 1.7 meV per Mn above the one that is given, and has a gap in r²SCAN+U that is about 0.8 eV wider."]}, "run_times": {"this_property": ["r²SCAN+U single point with electric field gradients (28 atoms, 120 k-points, spin-polarised): 26 s on 16 vCPUs (Intel Xeon).", "r²SCAN+U single point (28 atoms, 120 k-points, spin-polarised): 28 s on 16 vCPUs (Intel Xeon).", "Together these used 14 vCPU-minutes."]}}